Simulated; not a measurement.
{"property": "XPS core-level shifts at a defect", "host": "anatase TiO₂", "formula": "TiO2", "space_group": "I4_1/amd", "defect": "a vacancy of O", "symbol": "v_O(+2)", "charge": 2, "series": ["Core-level shifts of the host's atoms around native defects in anatase TiO₂"], "method": "Every value is calculated by DFT, and not measured, in the plane-wave PAW program VASP 6.6.1. The cell has 162 sites, on a lattice from r²SCAN in our DFT code, with one mean-value k-point, a cutoff of 410 eV and the PAW files O and Ti_sv. The start is the lowest state of this charge in an earlier search of many sites, shapes and spins, in r²SCAN and HSE06. Its relaxation is in the meta-GGA r²SCAN, as a closed shell. That state's bonds, charges and core levels are used to choose at most three atoms, within 5.5 Å of the defect. On that structure, r²SCAN, the screened hybrid HSE06 and the GGA PBEsol give each one's binding energy as the difference of two total energies (ΔSCF), without and with a whole core hole. Its electron leaves the cell, the valence electrons relax, and the atoms and the other core electrons are held. The hole has no spin, and there is no spin–orbit coupling. Such an energy holds a constant of the PAW file, so only its shift is given, from a reference in the same supercell. Our own code aligns each cell with the perfect one by its far atoms' core levels, and takes out the potential of a charged defect's images, as Kumagai and Oba's point charges (Phys. Rev. B 89, 195205) in the crystal's calculated static permittivity. Bader charges are from critic2, with the smooth valence density summed in the whole density's basins, so they can differ from all-electron ones. The warm-ups start from neutral atoms' density, which in a charged cell draws a harmless warning from VASP's mixer (BRMIX).", "definitions": "A positive shift is to a higher binding energy. It's that between two peaks of one sample, with one Fermi level, in the limit of few defects. A defect that moves the Fermi level also moves all the peaks together, which isn't counted. A charged defect's own potential is counted, with no screening by free carriers or by a nearby defect of the other sign. The initial-state part is from the Kohn–Sham core level in the ground state, and the screening part is the rest, which is negative where the electrons screen the hole better than at the reference. The final state is the one that an SCF with a closed shell reached, and there are no satellites, widths or intensities. Few atoms lie beside a dilute defect, so a shift doesn't show that its peak could be seen. A small v is a vacancy.", "lab_check": "This method missed its lab check, whose mark was a mean miss of 25%. On 36 shifts of a host's atom with one or two known bonds changed, r²SCAN's mean miss was 0.63 eV, or 56% of the measured shifts' mean size (59% in HSE06 and 52% in PBEsol). Of the 34 that were measured at 0.3 eV or more, it gave 33 the right sign and 1 almost no shift, but it gave the smaller shift of Si–H in silicon the wrong sign. All are lines of O, C, Si, Ge or As, so no metal's line was checked, and none was measured at a lone defect in a bulk crystal. They are of the same bond at a surface, at an interface or in a film, where its strain, screening and charge differ. Our shift was too large in 13 of the 14 where our defect was charged (mostly O–H), and too small in 15 of the 22 where it was neutral. On 6 shifts between two forms of a guest, mostly in heavily doped or implanted samples, r²SCAN's mean miss was 2.55 eV (89%), with every sign right. Most of that miss is from two shifts in SiO₂ between forms of opposite charge, which it made about 2.5 times too large.", "known_error": "In our tests in r²SCAN, a cell about twice as large moved 35 shifts at 16 charged defects by a mean 0.02 eV (1.5% of their mean size) and at most 0.08, and 12 shifts at 6 neutral ones by a mean 0.04 eV (6%) and at most 0.15, at a deep defect in silicon. A cutoff of 600 eV with harder PAW files for the light elements moved 20 shifts by a mean 0.01 eV (0.7%). Like atoms' core levels in the perfect cells differ by up to 0.04 eV, and mostly by under 0.01, so a shift of under 0.1 eV means little. Searching 61 defects again, with three times the random moves, found a lower state at 7 of their 183 stable charges (4%).", "lines": [{"line": "O 1s", "atom": "O1", "which": "part of the defect itself, on no site of O's own or sharing one", "neighbours_in_r²SCAN": "2 Ti at 1.80 Å", "Bader_charge_in_r²SCAN_e": -1.11, "against": "the line of O in the perfect crystal", "shift_eV": {"r²SCAN": 0.34, "HSE06": 0.31, "PBEsol": 0.3}, "agreement_between_methods": "The three methods agree on the sign. They span 0.04 eV, or 13% of their mean size.", "parts_in_r²SCAN_eV": {"initial_state": 0.29, "screening": 0.05}, "alignment_and_images_included_in_r²SCAN_eV": 0.09, "reference_sites_in_r²SCAN": [{"neighbours": "3 Ti at 1.93 to 1.99 Å", "Bader_charge_e": -1.16}]}, {"line": "Ti 2p", "atom": "Ti2", "which": "the Ti whose bonds the defect changes most, or one of several such, which is on or near a site of its own, 1.8 Å from the nearest part of the defect", "neighbours_in_r²SCAN": "5 O at 1.80 to 1.93 Å", "Bader_charge_in_r²SCAN_e": 2.28, "against": "the line of Ti in the perfect crystal", "shift_eV": {"r²SCAN": -0.21, "HSE06": -0.27, "PBEsol": -0.19}, "agreement_between_methods": "The three methods agree on the sign. They span 0.08 eV, or 36% of their mean size.", "parts_in_r²SCAN_eV": {"initial_state": -0.42, "screening": 0.21}, "alignment_and_images_included_in_r²SCAN_eV": 0.08, "reference_sites_in_r²SCAN": [{"neighbours": "6 O at 1.93 to 1.99 Å", "Bader_charge_e": 2.33}]}, {"line": "O 1s", "atom": "O7", "which": "of the O at and around the defect, the one with the largest initial-state shift, which is on or near a site of its own, 2.4 Å from the nearest part of the defect", "neighbours_in_r²SCAN": "3 Ti at 1.83 to 2.05 Å", "Bader_charge_in_r²SCAN_e": -1.17, "against": "the line of O in the perfect crystal", "shift_eV": {"r²SCAN": 0.75, "HSE06": 0.78, "PBEsol": 0.71}, "agreement_between_methods": "The three methods agree on the sign. They span 0.07 eV, or 9% of their mean size.", "parts_in_r²SCAN_eV": {"initial_state": 0.61, "screening": 0.14}, "alignment_and_images_included_in_r²SCAN_eV": 0.08, "reference_sites_in_r²SCAN": [{"neighbours": "3 Ti at 1.93 to 1.99 Å", "Bader_charge_e": -1.16}]}], "structure_in_r²SCAN": {"shape": "One O lies between the sites, with 2 Ti at 1.80 Å. A 3-fold site of O is empty, 1.27 Å from the O. A 3-fold site of O is empty, 1.19 Å from the O. The two empty sites are 2.46 Å apart.", "largest_force_eV_per_Å": 0.03, "triplet_above_the_closed_shell_at_this_structure_and_k_point_eV": 2.9, "nearest_and_most_shifted_atoms": {"columns": "atom, x, y and z (Å from the defect's middle), Bader charge (e), and initial-state shift (eV; O 1s and Ti 2p) from its own site in the perfect crystal, or for one of the defect's own atoms from its reference", "rows": ["O1 -0.001 0.022 -0.020 -1.11 +0.29", "Ti2 -0.002 -1.183 -1.354 +2.28 -0.42", "Ti3 0.005 1.170 1.364 +2.28 -0.41", "Ti4 -0.005 3.106 -1.288 +2.27 -0.11", "Ti5 0.005 -3.130 1.309 +2.27 -0.13", "O6 -0.005 -2.860 -0.621 -1.17 +0.60", "O7 0.007 2.850 0.648 -1.17 +0.61", "O8 -1.842 -2.738 1.612 -1.18 +0.21", "O9 1.842 -2.745 1.608 -1.18 +0.18", "O10 1.845 2.721 -1.593 -1.18 +0.21", "O11 -1.842 2.726 -1.588 -1.18 +0.18", "O12 -1.893 -1.016 -1.660 -1.17 +0.10", "O13 1.893 0.983 1.676 -1.17 +0.10", "O14 1.899 -1.022 -1.660 -1.17 +0.12", "O15 -1.895 0.993 1.674 -1.17 +0.13", "O16 -0.001 2.865 -3.219 -1.17 +0.17", "O17 -0.009 4.820 -0.850 -1.12 +0.57", "O18 0.011 -4.841 0.867 -1.12 +0.58", "Ti19 -0.003 -4.835 -1.212 +2.32 +0.27"]}, "primitive_cell_Å": ["-3.7775 0.0000 0.0000", "0.0000 -3.7775 0.0000", "1.8888 1.8888 4.7904"], "supercell_matrix": [[2, -1, 2], [1, -2, -2], [4, 1, 1]], "nearest_image_Å": 12.8}, "run_times": ["r²SCAN relaxation in VASP, with core levels and a triplet's single point (161 atoms): 1,254 s on 16 vCPUs (AMD EPYC).", "r²SCAN relaxation of the perfect cell in VASP, with core levels and Bader charges (162 atoms): 393 s on 16 vCPUs (AMD EPYC).", "r²SCAN single point in VASP, and its Bader charges in critic2, 2 runs (161 to 162 atoms): 346 to 368 s each on 16 vCPUs (AMD EPYC).", "r²SCAN single points without a core hole and with each, in VASP, from a semilocal warm-up, 3 runs (161 to 162 atoms): 614 to 1,230 s each on 16 vCPUs (AMD EPYC, Intel Xeon).", "HSE06 single point without a core hole, in VASP, from a semilocal warm-up, 2 runs (161 to 162 atoms): 1,443 to 2,195 s each on 16 vCPUs (AMD EPYC, Intel Xeon).", "HSE06 single point with a core hole, in VASP, from a semilocal warm-up, 5 runs (161 to 162 atoms): 1,610 to 3,602 s each on 16 vCPUs (AMD EPYC, Intel Xeon).", "PBEsol single points without a core hole and with each, in VASP, from a semilocal warm-up, 3 runs (161 to 162 atoms): 368 to 1,275 s each on 16 vCPUs (AMD EPYC).", "PBEsol single point without a core hole, in VASP, from a semilocal warm-up (162 atoms): 159 s on 16 vCPUs (AMD EPYC)."]}